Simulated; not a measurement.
{"formula": "LiGaS2", "space_group": "Pna2_1", "property": "refractive index and optical absorption", "method": {"name": "r²SCAN by independent particles, moved to HSE06's gap, without excitons, local fields, phonons or spin–orbit coupling", "program": "dft", "known_error": "In our tests on 54 crystals with direct gaps over 1.2 eV, it missed the refractive index measured below the gap by 3% on average, while Abbe numbers were about a quarter too high, and absorption near the edge was often only half the measured."}, "notes": ["The remaining notes are on the crystal's structure and ground state.", "The gap in r²SCAN is typically 20 to 30% too narrow, by our tests."], "structure": {"cell": {"a": 6.532, "b": 7.87, "c": 6.244}, "sites": [["Li", "4a", 0.0854, 0.1224, 0], ["Ga", "4a", 0.0734, 0.626, 0.0037], ["S", "4a", 0.0663, 0.6163, 0.3699], ["S", "4a", 0.0944, 0.1363, 0.3892]], "relaxed_in": "r²SCAN", "starting_structure": "a measured one from the Crystallography Open Database"}, "values": {"refractive_index_at_long_wavelengths": 2.15, "electronic_permittivity": 4.62, "refractive_index_at_589_nm": 2.22, "refractive_index_at_589_nm_by_polarisation": {"along a": 2.23, "along b": 2.21, "along c": 2.23}, "birefringence_at_long_wavelengths": 0.016, "birefringence_at_589_nm": 0.02, "abbe_number": 21, "onset_of_direct_absorption_at_1_per_μm_eV": 4.31, "onset_above_band_gap_eV": 0.06, "onset_of_direct_absorption_at_10_per_μm_eV": 4.72, "direct_absorption_at_589_nm_per_μm": 0, "efficiency_of_an_ideal_solar_cell_0.5_μm_thick_by_direct_absorption_percent": 0.0}, "measured": ["The measured optical gap is 4.02 eV, at 80 K, from a Tauc plot of absorption, on a single crystal, taken here to be of the form with space group Pna2_1 (Kurus et al., 2021).", "A measured optical gap includes the effect of vibrations, which usually narrow it, by as much as 1 eV in the widest gaps. The exciton's binding lowers it too, and only some calculations include that. It can lie above a calculated one where the gap is indirect or forbidden, or where it is read from a Tauc plot, which depends on the kind of transition that is assumed."], "ground_state": {"method": "r²SCAN", "program": "dft", "energy_above_hull_meV_per_atom": 0, "magnetic_order": "none"}, "notes_on_the_results": {"notes": ["Every transition is moved up by 0.59 eV, which makes the least direct gap 4.25 eV, as in HSE06. That is also its band gap.", "The transition across r²SCAN's least direct gap, at Γ, is allowed: its Kane energy 2|p|²/m is 3.13 eV, as a mean over polarisations (9.4 along a, 0.00 along b and 0.00 along c). Another strong transition lies only 0.07 eV higher, and isn't counted.", "Some polarisation reaches 1 per μm at 4.26 eV, and at 4.44 eV all of them do, a spread of 0.18 eV. By axis, it is first reached at 4.26 eV along a, 4.44 eV along b and 4.33 eV along c.", "Up to 11 eV, the mean ε₂, smoothed, has peaks of 8.1 at 6.8 eV and 8.4 at 7.5 eV.", "The onsets share the error of HSE06's gap. In our tests on crystals other than halides to which it gave 4 to 6 eV, HSE06 missed 14 measured band gaps by 0.4 eV on average, nearly always too narrow, and 28 edges of absorption by as much, either way."]}, "run_times": {"this_property": ["HSE06 single point with band energies (16 atoms, 3×3×3 k-mesh, bands at 7 k-points): 30 s on 16 vCPUs (AMD EPYC).", "r²SCAN single point with independent-particle optics, 2 runs (16 atoms, 54 k-points): 12 s (1 k-point for the optics, 33 empty bands) and 2.9 min (62 empty bands) on 4 vCPUs (AMD EPYC).", "Together these used 20 vCPU-minutes."]}}